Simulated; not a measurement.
{"formula": "CsLu(SeO4)2", "space_group": "P-3", "property": "spin–orbit splittings at the band edges", "method": {"name": "r²SCAN with spin–orbit coupling", "program": "dft", "known_error": "In our tests on 11 semiconductors with no atom heavier than tellurium, r²SCAN's split-off energies were typically 5% under the measured ones (in Carrier and Wei, arXiv:cond-mat/0403409), while its gaps are usually too narrow, and its spin splittings have had only one test against measurement (Sakano et al., arXiv:1205.3005)."}, "notes": ["The bands, and so the gap, were made self-consistent with spin–orbit coupling, with no atom moved.", "The crystal has an inversion, which with time reversal keeps every level twofold, so no band's spins are split.", "r²SCAN puts lutetium's filled 4f level too high, so it may form the valence top here or mix into it, where a real crystal's doesn't.", "Coordinates of k are in the reciprocal axes of the conventional cell.", "The remaining notes are on the crystal's structure and ground state.", "The gap in r²SCAN is typically 20 to 30% too narrow, by our tests."], "structure": {"cell": {"a": 5.377, "c": 8.954}, "sites": [["Cs", "1a", 0, 0, 0], ["Lu", "1b", 0, 0, 0.5], ["Se", "2d", "1/3", "2/3", 0.2883], ["O", "2d", "1/3", "2/3", 0.1078], ["O", "6g", 0.0752, 0.3561, 0.352]], "relaxed_in": "r²SCAN", "starting_structure": "a guess, made by putting other elements into another crystal's structure, and relaxing or resizing it with learned potentials"}, "values": {"r²SCAN_gap_without_the_coupling_eV": 4.88, "r²SCAN_gap_with_the_coupling_eV": 4.81, "valence_top_at": "near k = (0.35, 0.31, 0.14)", "conduction_bottom_at": "Γ", "valence_spin_splitting_meV": 0, "valence_spin_splitting_coefficient_α_eV_Å": 0, "conduction_spin_splitting_meV": 0, "conduction_spin_splitting_coefficient_α_eV_Å": 0}, "ground_state": {"method": "r²SCAN", "program": "dft", "energy_above_hull_meV_per_atom": 0, "magnetic_order": "none"}, "notes_on_the_results": {"notes": ["Without the coupling, neither edge is a threefold level that lies clear of the other bands, so no split-off energy is given."]}, "run_times": {"this_property": ["r²SCAN+SOC single point with band energies (12 atoms, 48 k-points, with a search for the band edges over many further k-points): 14 s on 16 vCPUs (Intel Xeon)."]}}